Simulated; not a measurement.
{"formula": "SrBiO3", "space_group": "C2/c", "property": "large polarons", "method": {"name": "r²SCAN, by Fröhlich's model and Feynman's solution of it, from the band masses, the Born charges and the vibrations at Γ", "program": "dft", "known_error": "In our tests on six simple semiconductors and halides, the electrons' coupling lay within 20% of the value that follows from measurements in five (listed by Devreese, arXiv:cond-mat/0004497) and was half of it in CuCl (whose measured phonon we took from memory), and holes, edges of d or f bands and compounds of Pb, Bi or Po weren't tested."}, "notes": ["Spin–orbit coupling is left out. Where an edge is made of the levels of Bi, other than s levels, it can change that carrier's mass severalfold, and the other values change with the mass.", "Masses are in electron masses, at the polar phonons' energy from each band edge, and α is the Fröhlich coupling. The model leaves out short-range forces, which can trap a carrier whatever its α.", "Here k is in the reciprocal vectors of the cell that is given."], "caution": "Some of these results are doubtful; see the notes after them.", "values": {"electron_frohlich_coupling": null, "electron_polaron_binding_meV": null, "electron_polaron_mass_m_e": null, "hole_frohlich_coupling": null, "hole_polaron_binding_meV": null, "hole_polaron_mass_m_e": null, "mean_longitudinal_polar_phonon_meV": 50}, "structure": {"cell": {"a": 10.582, "b": 6.047, "c": 10.328, "beta": 109.21}, "sites": [["Sr", "8f", 0.1371, 0.2038, 0.6311], ["Bi", "4c", 0.25, 0.25, 0], ["Bi", "4e", 0, 0.276, 0.25], ["O", "8f", 0.0786, 0.2313, 0.0647], ["O", "8f", 0.1523, 0.4587, 0.8309], ["O", "8f", 0.1759, 0.027, 0.3736]], "relaxed_in": "r²SCAN", "starting_structure": "a calculated one from the Alexandria database"}, "ground_state": {"method": "r²SCAN", "program": "dft", "energy_above_hull_meV_per_atom": 14, "magnetic_order": "none"}, "notes_on_the_results": {"notes": ["ε∞ is 6.64 and ε₀ is 26.5, and 1/ε∞ − 1/ε₀, as a mean over directions, is 0.113. The longitudinal polar modes that screen most lie between 21 and 71 meV. One mean stands for them only roughly.", "Electrons, at the zone-boundary point k = (1, 0, 0): the conductivity mass is 0.41, and α uses ⟨√m⟩² = 0.44. Summed over the polar modes, α is 1.26, and with a mean phonon of 50 meV the length √(ħ/2mω) is 13.2 Å. The polaron is bound by 64.6 meV, and its mass is 0.52. None of these numbers for the electrons counts as a value, since in r²SCAN another valley at Γ, or a flat stretch of the band, lies within 0.05 eV of their edge, and the model leaves that out.", "Holes, at a point near k = (0.06, 0.52, −0.05): the conductivity mass is 1.0, and α uses ⟨√m⟩² = 1.3. Summed over the polar modes, α is 2.20, and with a mean phonon of 50 meV the length √(ħ/2mω) is 7.6 Å. The polaron is bound by 114 meV, and its mass is 1.7. With the band's anisotropy, the coupling is taken to add to the polaron's mass as α = 2.64 would in a round band. By direction and band, the masses run from about 0.61 to 13 or more, so one mass stands for them only roughly. None of these numbers for the holes counts as a value, since in r²SCAN another valley at a point near k = (0.64, 0.37, −0.35), or a flat stretch of the band, lies within 0.05 eV of their edge, and the model leaves that out.", "With so narrow a calculated gap, ε∞ and a light band's mass can be far off, and the polarons' values with them.", "The remaining notes are on the crystal's structure and ground state.", "The crystal lies 14 meV per atom above another structure of this formula, a measured one (COD 1008815) in space group P2_1/c.", "At its size, the gap in r²SCAN is typically 20 to 40% too narrow, by our tests, and can be under half the real one."]}, "run_times": {"this_property": ["r²SCAN DFPT Γ-point phonons, permittivity and Born charges with their ground state (20 atoms, 72 k-points, further k-points of its own for the field's response): 2.0 min on 16 vCPUs (AMD EPYC).", "r²SCAN single point with band energies, 4 runs (20 atoms, 72 k-points): from 12 s (bands at 15 k-points) to 45 s (bands at 393 k-points) on 16 vCPUs (Intel Xeon), summing to 90 s.", "r²SCAN single point with band energies, 3 runs (20 atoms, 72 k-points): from 27 s (bands at 5 k-points) to 28 s (bands at 1 k-point) on 4 vCPUs (Intel Xeon), summing to 83 s.", "Together these used 62 vCPU-minutes."]}}